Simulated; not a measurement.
{"formula": "CdZnO2", "space_group": "Cm", "property": "electric field gradients and quadrupole couplings", "method": {"name": "r²SCAN", "program": "dft", "known_error": "In our tests on 74 crystals, 83 quadrupole couplings of various elements lay typically 10% from the measured ones, and within 25% four times in five, though small ones can be far off."}, "notes": ["The gradients are for atoms at rest. Vzz is the tensor's principal value of largest size. A coupling is the size of eQVzz/h, for the isotope's tabulated quadrupole moment Q (Stone, IAEA, INDC(NDS)-0833, 2021). A site's number counts its element's sites in the structure's order.", "The remaining notes are on the crystal's structure and ground state.", "The gap of an oxide of Zn, Cd, In or tetravalent Sn in r²SCAN is often half the real one."], "caution": "Some of these results are doubtful; see the notes after them.", "structure": {"cell": {"a": 12.06, "b": 3.093, "c": 6.164, "beta": 118.42}, "sites": [["Cd", "2a", 0, 0, 0], ["Cd", "2a", 0.2427, 0, 0.4945], ["Zn", "2a", 0.4822, 0, 0.4827], ["Zn", "2a", 0.7556, 0, 1.0006], ["O", "2a", 0.3278, 0, 0.8971], ["O", "2a", 0.5751, 0, 0.8389], ["O", "2a", 0.5895, 0, 0.3316], ["O", "2a", 0.8548, 0, 0.3721]], "relaxed_in": "r²SCAN", "starting_structure": "a calculated one from the Alexandria database"}, "values": {"sites": {"Cd1": {"Vzz_1e21_V_per_m2": 10.4, "asymmetry": 0.58}, "Cd2": {"Vzz_1e21_V_per_m2": 3.78, "asymmetry": 0.96}, "Zn1": {"Vzz_1e21_V_per_m2": 5.44, "asymmetry": 0.66, "Vzz_axis": "along b", "isotope": "67Zn", "quadrupole_coupling_size_MHz": 16.1, "highest_NQR_line_MHz": 4.49}, "Zn2": {"Vzz_1e21_V_per_m2": -4.95, "asymmetry": 0.21, "Vzz_axis": "towards a neighbouring O", "isotope": "67Zn", "quadrupole_coupling_size_MHz": 14.6, "highest_NQR_line_MHz": 4.34}, "O1": {"Vzz_1e21_V_per_m2": -2.77, "asymmetry": 0.03, "isotope": "17O", "quadrupole_coupling_size_MHz": 1.71, "highest_NQR_line_MHz": 0.514}, "O2": {"Vzz_1e21_V_per_m2": -3.72, "asymmetry": 0.95, "isotope": "17O", "quadrupole_coupling_size_MHz": 2.31, "highest_NQR_line_MHz": 0.615}, "O3": {"Vzz_1e21_V_per_m2": -1.85, "asymmetry": 0.69, "isotope": "17O", "quadrupole_coupling_size_MHz": 1.15, "highest_NQR_line_MHz": 0.32}, "O4": {"Vzz_1e21_V_per_m2": -1.09, "asymmetry": 0.6, "isotope": "17O", "quadrupole_coupling_size_MHz": 0.676, "highest_NQR_line_MHz": 0.191}}}, "ground_state": {"method": "r²SCAN", "program": "dft", "energy_above_hull_meV_per_atom": 95, "magnetic_order": "none"}, "notes_on_the_results": {"notes": ["Where the asymmetry is near 1, Vzz's sign and axis say little.", "The remaining notes are on the crystal's structure and ground state.", "Another structure of this formula, one from Alexandria in space group Pna2_1, lies 54 meV per atom below the crystal."]}, "run_times": {"this_property": ["r²SCAN single point with electric field gradients (8 atoms, 384 k-points): 19 s on 4 vCPUs (AMD EPYC)."]}}